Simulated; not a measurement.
{"formula": "KNaMoBr6", "space_group": "P-31c", "property": "Bader charges", "method": {"name": "r²SCAN+U+rVV10 (U = 2.7 eV on Mo), with Bader's analysis of the density", "program": "our DFT code", "known_error": "In our tests on over 100 crystals, our DFT code's and VASP's mean charges of an element differed by 0.01 e in the median, and by about 0.3 e at most, in perchlorates, where our DFT code's match a calculation with all the electrons."}, "notes": ["A Bader charge is not an oxidation state: in a salt it's usually smaller, and in an alloy it also counts how the atoms share the space.", "Our own script averages the atoms' charges, and gives any maximum of the density on a bond between two like atoms of a non-metal or metalloid to those atoms.", "The remaining notes are on the crystal's structure and ground state.", "r²SCAN+U+rVV10 can choose the wrong magnetic order, or give one to a crystal that really has none."], "caution": "The crystal's structure or ground state is in some doubt; see the notes after the results.", "structure": {"cell": {"a": 7.225, "c": 13.032}, "sites": [["K", "2b", 0, 0, 0], ["Na", "2c", "1/3", "2/3", 0.25], ["Mo", "2d", "2/3", "1/3", 0.25], ["Br", "12i", 0.0378, 0.3855, 0.6359]], "relaxed_in": "r²SCAN+U+rVV10 (U = 2.7 eV on Mo)", "starting_structure": "a calculated one from the Alexandria database"}, "values": {"mean_charges_e": {"K": 0.85, "Na": 0.87, "Mo": 1.76, "Br": -0.58}, "mean_basin_volumes_Å3": {"K": 21.6, "Na": 9.6, "Mo": 13.8, "Br": 40.7}}, "ground_state": {"method": "r²SCAN+U+rVV10", "program": "our DFT code", "energy_above_hull_meV_per_atom": 76, "magnetic_order": "ferromagnetic"}, "notes_on_the_results": {"notes": ["The remaining notes are on the crystal's structure and ground state.", "The gap in r²SCAN+U+rVV10 may be too narrow, but a U on Mo or W can also open a gap in a crystal that is really a metal."]}, "run_times": {"this_property": ["Our DFT code, r²SCAN+U+rVV10 single point with Bader charges (18 atoms, 100 k-points, spin-polarised): 67 s on 16 vCPUs (Intel Xeon)."]}}